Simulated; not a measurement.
{"formula": "SrMn2F6", "space_group": "C2/m", "property": "dielectric response", "method": {"name": "r²SCAN+U (U = 1.7 eV on Mn) finite displacements for the vibrations and the Born charges, by forces and Berry phases, and HSE06 perturbation theory for the electronic permittivity, at 0 K, in its magnetic order and averaged over that order's domains", "program": "dft", "known_error": "In our tests of this method on magnetic insulators in which HSE06 gave a value, most of them with a U, the electronic permittivity was typically 5% from the measured one (12 crystals, whose mean errors reached 10%), and the static one typically 7% (15, many measured at room temperature, whose mean errors reached 21%)."}, "notes": ["Perturbation theory here doesn't take r²SCAN with spin, so the electronic permittivity is HSE06's, on the same structure.", "The indices and the reflectance, at normal incidence, hold well below the gap and above the vibrations, and the polarisability is by Clausius and Mossotti's relation. A single permittivity is a mean over directions, and the single index and the reflectance follow from the mean electronic permittivity. The principal indices are listed lowest first, and the birefringence is their spread.", "Tensors have x along a and y in the plane of a and b, and a Born tensor is that of the atom at its site's listed position, with a row for each direction of the field. An element's sites are numbered in the structure's order.", "The listed frequencies are harmonic, at Γ and transverse, with each degenerate set given once. Stability away from Γ wasn't calculated.", "The remaining notes are on the crystal's structure and ground state.", "In our tests on five chlorides and bromides, the gap in r²SCAN with a U was up to 1.5 eV too narrow. We have tested no fluoride, whose gap may be several eV too narrow.", "r²SCAN+U can choose the wrong magnetic order, or give one to a crystal that really has none."], "structure": {"cell": {"a": 10.799, "b": 4.085, "c": 7.48, "beta": 120.36}, "sites": [["Sr", "2a", 0, 0, 0], ["Mn", "4i", 0.1753, 0, 0.6046], ["F", "4i", 0.0174, 0, 0.6877], ["F", "4i", 0.2692, 0, 0.3973], ["F", "4i", 0.351, 0, 0.8973]], "relaxed_in": "r²SCAN+U (U = 1.7 eV on Mn)", "starting_structure": "a calculated one from the Alexandria database"}, "values": {"static_permittivity": 7.67, "electronic_permittivity": 2.06, "ionic_permittivity": 5.61, "refractive_index": 1.44, "principal_refractive_indices": [1.426, 1.44, 1.444], "birefringence": 0.018, "reflectance_below_the_gap": 0.032, "electronic_polarisability_Å3_per_formula_unit": 8.9, "static_permittivity_tensor": [[5.96, 0, 1.01], [0, 6.2, 0], [1.01, 0, 10.9]], "electronic_permittivity_tensor": [[2.05, 0, 0.02], [0, 2.09, 0], [0.02, 0, 2.06]], "born_charges_e": [{"site": "Sr", "mean": 2.42, "tensor": [[2.14, 0, -0.06], [0, 2.55, 0], [0.03, 0, 2.57]]}, {"site": "Mn", "mean": 2.23, "tensor": [[2.32, 0, 0.12], [0, 2.19, 0], [0.07, 0, 2.17]]}, {"site": "F1", "mean": -1.14, "tensor": [[-1.46, 0, 0.09], [0, -0.64, 0], [0.13, 0, -1.32]]}, {"site": "F2", "mean": -1.15, "tensor": [[-0.99, 0, 0.11], [0, -1.59, 0], [0.11, 0, -0.88]]}, {"site": "F3", "mean": -1.15, "tensor": [[-0.95, 0, -0.29], [0, -1.24, 0], [-0.33, 0, -1.26]]}], "infrared_active_frequencies_cm-1": [65, 101, 131, 149, 171, 228, 235, 257, 330, 358, 360, 389], "permittivity_that_each_adds": [2.15, 0.08, 0.37, 0.37, 0.4, 0.41, 0.02, 0.68, 0.43, 0.24, 0.41, 0.05], "other_optical_frequencies_cm-1": [78, 106, 135, 145, 210, 242, 250, 257, 307, 404, 406, 440], "highest_polar_longitudinal_frequency_cm-1": 482}, "ground_state": {"method": "r²SCAN+U", "program": "dft", "energy_above_hull_meV_per_atom": 39, "magnetic_order": "antiferromagnetic"}, "notes_on_the_results": {"notes": ["Of the 5.61 that the ions add to the mean permittivity, 2.15 comes from the vibration at 65 cm⁻¹ (kinetic energy 55% F and 36% Sr) and 0.68 from that at 257 cm⁻¹ (78% F and 18% Sr). The polar vibrations' mean frequency, weighted by what each adds and taken over inverse squares, is 97 cm⁻¹.", "The lowest optical vibration's kinetic energy is 55% F and 36% Sr, and the highest one's 94% F.", "The structure's symmetry forbids piezoelectricity.", "For comparison, the crystal was relaxed again and calculated wholly in PBEsol, with a U of 3.9 eV on Mn. Its volume there is 0.1% smaller. Its gap on the k-mesh is then 3.64 eV. That gives a mean electronic permittivity of 2.23 and a static one of 8.46, with the lowest vibration at 62 cm⁻¹. That relaxation, and any run in PBEsol with phonons or Berry phases, count in this record's times, but not in its values."]}, "run_times": {"this_property": ["r²SCAN+U finite-difference Γ-point phonons with their ground state (18 atoms, 36 k-points, spin-polarised): 4.1 min on 16 vCPUs (Intel Xeon).", "r²SCAN+U single point with Berry-phase polarisation, 28 runs (18 atoms, 48 k-points, spin-polarised): 14 to 48 s each on 16 vCPUs, summing to 14 min.", "HSE06 single point (18 atoms, 12 k-points, spin-polarised): 31 s on 16 vCPUs (Intel Xeon).", "HSE06 DFPT permittivity and Born charges with their ground state (18 atoms, 12 k-points, further k-points of its own for the field's response, spin-polarised): 15 min on 16 vCPUs (Intel Xeon).", "PBEsol+U single point (18 atoms, 36 k-points, spin-polarised): 16 s on 4 vCPUs (Intel Xeon).", "PBEsol+U single point (18 atoms, 144 k-points, spin-polarised): 9 s on 16 vCPUs (AMD EPYC).", "PBEsol+U relaxation (18 atoms, 36 k-points, spin-polarised, 4 steps): 10 s on 16 vCPUs (Intel Xeon).", "PBEsol+U single point with band energies, 2 runs (18 atoms, 144 k-points, spin-polarised): 20 s (bands at 29 k-points) and 31 s (bands at 149 k-points) on 16 vCPUs (Intel Xeon).", "PBEsol+U DFPT Γ-point phonons, permittivity and Born charges with their ground state (18 atoms, 36 k-points, further k-points of its own for the field's response, spin-polarised): 1.9 min on 16 vCPUs (Intel Xeon).", "Together these used 9.9 vCPU-hours."]}}